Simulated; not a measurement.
{"formula": "SrCd2", "space_group": "Imma", "property": "optical response and colour of a metal", "method": {"name": "r²SCAN", "program": "dft", "known_error": "In our tests on 21 metals, its reflectance near 633 nm missed the measured one by 4 percentage points in the median, but by 19 to 28 in copper, TiN and AuAl₂, and in an earlier test by 38 in VN."}, "notes": ["The spectrum is that of independent particles, without local fields or spin–orbit coupling. The free electrons' damping isn't calculated, but taken as 0.1 eV. The transitions between bands are smeared by 0.1 eV, and their lifetimes, which would smooth peaks and dips, are left out.", "A reflectance is a flat surface's at normal incidence, and the colour is that of its mirror reflection in daylight. They and ε are means over polarisations. The film is free-standing and has that mean ε, and the sunlight is AM1.5G. The sphere is far smaller than the wavelength, and a value for a range is a mean over photon energy.", "The lowest plasmon is taken as the first energy at which ε₁ rises through zero with an ε₂ under 2, or under 5 if that zero is sharp. The strongest peak of energy loss can lie far higher. Over 8 eV ε₁ often grazes zero, so the plasmon can be many eV wide, and another zero could have counted. Its energy hasn't been tested against measurement."], "structure": {"cell": {"a": 5.084, "b": 8.113, "c": 8.447}, "sites": [["Sr", "4e", 0, 0.25, 0.0482], ["Cd", "8h", 0, 0.0585, 0.6643]], "relaxed_in": "r²SCAN", "starting_structure": "a measured one from the Crystallography Open Database"}, "values": {"unscreened_plasma_energy_of_free_electrons_eV": 3.81, "least_unscreened_plasma_energy_over_polarisations_eV": 3.44, "polarisation_of_plasmon_and_onset": "along a", "lowest_plasmon_eV": 8.2, "interband_onset_eV": null, "reflectance_percent": {"450 nm": 61, "550 nm": 66, "633 nm": 68, "650 nm": 69}, "permittivity_at_633_nm": {"ε1": -11, "ε2": 15}, "interband_ε2": {"0.5 eV": 69, "0.75 eV": 44, "1 eV": 27, "1.25 eV": 22, "1.5 eV": 26, "2 eV": 14, "3 eV": 6.1, "5 eV": 3.3}, "plasmonic_quality_−ε1/ε2_at_633_nm": 0.76, "colour_CIELAB": {"L*": 85, "a*": -1, "b*": 4, "C*": 4}, "sunlight_absorbed_by_an_opaque_piece_percent": 34, "daylight_through_a_10_nm_film_percent": 32, "width_of_hyperbolic_range_eV": 0.0, "absorption_of_a_small_sphere_in_water_um2_per_um3": {"400 to 700 nm": 26, "700 to 1350 nm": 5.3}, "mean_interband_ε2_from_800_to_2500_nm": 34}, "ground_state": {"method": "r²SCAN", "program": "dft", "energy_above_hull_meV_per_atom": 0, "magnetic_order": "none"}, "notes_on_the_results": {"notes": ["The free electrons' plasma energy is 3.81 eV (4.1 along a, 3.4 along b and 3.8 along c). The plasmon is given for light polarised along a, where the crystal conducts best. With the transitions between bands, the lowest plasmon lies at 8.20 eV, where that polarisation's ε₁ rises through zero and ε₂, with the free electrons' part, is 0.64.", "For light polarised along a, the ε₂ of the transitions between bands is already over 1 at 0.3 eV, the lowest energy that is looked at, so no onset is given. A clear window, in which it stays under 1 just above the plasmon, is looked for only where the plasmon lies under 5 eV.", "At 633 nm, by axis, ε is −11 + 9.5i along a, −7.2 + 17i along b and −16 + 17i along c. Depending on the polarisation, it reflects 70% along a, 61% along b and 72% along c, a contrast of 11 points.", "The absorption of a small sphere of it in water has no strong, clear peak between 0.5 and 5 eV, but rises to 127 μm² per μm³ by 5 eV. The sphere's plasmon needs ε₁ near −3.5 and a small ε₂.", "From 1.34 eV to 1.48 eV, ε₁ is negative for one polarisation and positive for another. But to count as hyperbolic it has to be larger in size than ε₂ in both, and no such range is 0.05 eV wide. Within that stretch it comes nearest at 1.40 eV, where ε is −14 + 22i along a, 1.0 + 23i along b and −0.89 + 25i along c."]}, "run_times": {"this_property": ["r²SCAN single point with independent-particle optics (6 atoms, 360 k-points, 58 empty bands): 6.2 min on 4 vCPUs (AMD EPYC)."]}}